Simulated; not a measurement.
{"material": "monolayer PtSe₂ on Td-MoTe₂", "family": "contacts to monolayer semiconductors", "design": {"channel": "PtSe2", "contact": "Td-MoTe2", "face": null}, "system": "monolayer PtSe₂ on Td-MoTe₂", "channel": "PtSe₂", "contact": "Td-MoTe₂", "contact_structure": "Td, of 1T′ sheets", "contact_face": "(001)", "method": "One unstrained sheet on a slab of the contact, relaxed in r²SCAN+rVV10 by our DFT code, with 0.1 eV of Gaussian smearing, from a structure that the learned potential PET-MAD had chosen and relaxed. The free sheet's HSE06 band edges, with spin–orbit shifts from r²SCAN in VASP, are placed by the electrostatic potential at the sheet's innermost atoms. The values are the cells' weighted mean.", "check_against_measurements": {"summary": "Against published spectra of 18 monolayers on clean conductors (such as those of Bruix et al.), hole barriers were 0.20 eV off (root mean square, and 0.64 at worst), and the change from one channel to another 0.13 eV off, while three monolayer transistors' electron barriers (Xing et al. and Liu et al.) were 0.16 to 0.63 eV under the calculated ones. The change from one contact to another is much less sure: in those spectra it was 0.23 eV off, no better than predicting no change (0.20), and in devices, mostly of thicker flakes that were calculated as one sheet, it was 0.34 eV off against 0.42, a gain that rests on one laboratory's series, with only 5 of 14 large calculated changes measured at half their size or more. One more measured contact gave no result, as its relaxation didn't settle. A later comparison, with one spectrum each of MoSSe, WSSe, PtTe₂, phosphorene, arsenene and PbI₂ (such as that of Sakano et al.), was worse: their hole barriers were 0.38 eV off (0.73 for phosphorene), and a change of channel 0.41 eV, against 0.73 for predicting none. Beyond those, only the dichalcogenides of Mo and W, PtSe₂, InSe and GaSe were compared. The other properties, the metallic compounds and most of the other contacts weren't.", "properties": {"electron barrier": {"bar": "missed, with an error of 0.23 eV in a change of contact in spectra, against 0.20 for predicting no change, though it met the bar in devices and, over all the spectra, for a change of channel", "least_change_taken_as_resolved": "0.45 eV"}, "hole barrier": {"bar": "missed, with an error of 0.23 eV in a change of contact in spectra, against 0.20 for predicting no change, though it met the bar in devices and, over all the spectra, for a change of channel", "least_change_taken_as_resolved": "0.45 eV"}}, "failed": {"a barrier's change between two contacts, against spectra": "an error in a change of 0.23 eV, against a bar of 0.40 and 0.20 for predicting no change, though it beat that against devices"}}, "limits": "This is an ideal, clean and static contact to an undoped sheet, unlike a metal that is evaporated straight onto one. The free sheet's edges are moved rigidly, which leaves out the contact's screening of the gap and the mixing of their states. Barriers read from transistors can be far lower. Only pure Fe, Co and Ni have spin, and no charge density wave is looked for. The sheet can shift one thin slab's work function by up to about 0.3 eV.", "definitions": "The electron barrier is the sheet's conduction edge less the Fermi level, and the hole barrier the Fermi level less its valence edge. The spacing is between the two facing planes of atoms. The work of separation parts the two without letting either relax.", "free_sheet": {"structure": "1T", "lattice_A": [3.684, 3.684], "ionisation_energy_eV": 5.874, "electron_affinity_eV": 4.133}, "values": {"electron_barrier_eV": 0.809, "hole_barrier_eV": 0.932, "work_function_of_slab_underside_eV": 4.778, "vacuum_level_change_on_adding_sheet_eV": 0.167, "rigid_work_of_separation_J_per_m2": 0.261, "spacing_between_outer_planes_A": 3.391}, "cells": [{"contact_thickness": "2 layers", "contact_strains": [0.0358, -0.0232], "area_A2": 223.37, "weight": 1, "values": {"electron_barrier_eV": 0.809, "hole_barrier_eV": 0.932, "work_function_of_slab_underside_eV": 4.778, "vacuum_level_change_on_adding_sheet_eV": 0.167, "rigid_work_of_separation_J_per_m2": 0.261, "spacing_between_outer_planes_A": 3.391}, "largest_force_eV_per_A": 0.085, "structure_from_learned_potential": {"cell_A": [[-1.842, 9.572, 0.0], [-22.107, -6.382, 0.0], [0.0, 0.0, 31.306]], "symbols": ["Pt", "Se", "Se", "Pt", "Se", "Se", "Pt", "Se", "Se", "Pt", "Se", "Se", "Pt", "Se", "Se", "Pt", "Se", "Se", "Pt", "Se", "Se", "Pt", "Se", "Se", "Pt", "Se", "Se", "Pt", "Se", "Se", "Pt", "Se", "Se", "Pt", "Se", "Se", "Pt", "Se", "Se", "Pt", "Se", "Se", "Pt", "Se", "Se", "Pt", "Se", "Se", "Pt", "Se", "Se", "Pt", "Se", "Se", "Pt", "Se", "Se", "Te", "Te", "Te", "Te", "Te", "Te", "Te", "Te", "Te", "Te", "Te", "Te", "Te", "Te", "Te", "Te", "Te", "Te", "Te", "Te", "Mo", "Mo", "Mo", "Mo", "Mo", "Mo", "Mo", "Mo", "Mo", "Mo", "Mo", "Mo", "Mo", "Mo", "Mo", "Mo", "Mo", "Mo", "Mo", "Mo", "Te", "Te", "Te", "Te", "Te", "Te", "Te", "Te", "Te", "Te", "Te", "Te", "Te", "Te", "Te", "Te", "Te", "Te", "Te", "Te", "Te", "Te", "Te", "Te", "Te", "Te", "Te", "Te", "Te", "Te", "Te", "Te", "Te", "Te", "Te", "Te", "Te", "Te", "Te", "Te", "Mo", "Mo", "Mo", "Mo", "Mo", "Mo", "Mo", "Mo", "Mo", "Mo", "Mo", "Mo", "Mo", "Mo", "Mo", "Mo", "Mo", "Mo", "Mo", "Mo", "Te", "Te", "Te", "Te", "Te", "Te", "Te", "Te", "Te", "Te", "Te", "Te", "Te", "Te", "Te", "Te", "Te", "Te", "Te", "Te"], "positions_A": [[-37.4, -2.1, 22.959], [-37.419, 0.024, 24.306], [-35.571, -1.009, 21.642], [-39.24, 1.088, 22.933], [-39.268, 3.222, 24.258], [-37.401, 2.165, 21.617], [-33.723, -2.072, 22.95], [-33.695, 0.066, 24.271], [-31.927, -1.016, 21.551], [-35.575, 1.107, 22.973], [-35.56, 3.25, 24.287], [-33.785, 2.167, 21.61], [-37.407, 4.295, 22.948], [-37.396, 6.418, 24.298], [-35.584, 5.384, 21.632], [-30.053, -2.068, 22.842], [-30.013, 0.073, 24.154], [-28.253, -1.004, 21.473], [-31.891, 1.122, 22.865], [-31.853, 3.25, 24.199], [-30.09, 2.198, 21.483], [-33.731, 4.307, 22.914], [-33.693, 6.439, 24.242], [-31.933, 5.37, 21.518], [-28.209, 1.129, 22.761], [-28.172, 3.262, 24.086], [-26.375, 2.172, 21.385], [-30.053, 4.316, 22.803], [-30.019, 6.448, 24.131], [-28.248, 5.365, 21.422], [-24.518, 1.103, 22.704], [-24.527, 3.23, 24.035], [-22.636, 2.148, 21.423], [-26.359, 4.307, 22.702], [-26.355, 6.431, 24.039], [-24.491, 5.356, 21.384], [-28.211, 7.499, 22.736], [-28.192, 9.631, 24.059], [-26.372, 8.54, 21.375], [-20.822, 1.087, 22.775], [-20.869, 3.207, 24.12], [-18.946, 2.157, 21.504], [-22.666, 4.285, 22.731], [-22.697, 6.41, 24.068], [-20.782, 5.352, 21.458], [-24.512, 7.482, 22.705], [-24.539, 9.595, 24.057], [-22.632, 8.544, 21.424], [-17.136, 1.092, 22.883], [-17.177, 3.208, 24.236], [-15.28, 2.172, 21.597], [-18.985, 4.275, 22.854], [-19.026, 6.4, 24.196], [-17.102, 5.337, 21.616], [-20.818, 7.474, 22.798], [-20.858, 9.589, 24.155], [-18.919, 8.54, 21.562], [0.256, 0.181, 18.207], [-2.464, 2.414, 18.241], [-5.246, 4.565, 18.184], [-8.839, -0.452, 18.299], [-8.0, 6.818, 18.253], [-11.785, 1.667, 18.117], [-15.39, -3.249, 18.281], [-14.506, 4.073, 18.32], [-18.211, -1.085, 18.204], [-20.915, 1.182, 18.252], [-2.026, 6.099, 17.644], [-4.792, 8.304, 17.62], [-5.667, 0.946, 17.712], [-11.262, 5.433, 17.71], [-8.523, 3.178, 17.606], [-12.11, -1.9, 17.74], [-17.727, 2.643, 17.711], [-14.997, 0.403, 17.679], [-18.607, -4.728, 17.632], [-21.388, -2.496, 17.667], [-22.684, 1.742, 16.283], [-1.55, 0.806, 16.278], [-4.234, 2.946, 16.265], [-7.978, -2.109, 16.331], [-7.068, 5.229, 16.282], [-10.57, 0.007, 16.3], [-16.275, 4.672, 16.342], [-13.68, 2.524, 16.305], [-17.132, -2.701, 16.303], [-20.01, -0.426, 16.277], [-20.96, -4.807, 16.08], [-1.606, 3.788, 16.071], [-4.354, 5.971, 16.066], [-7.954, 0.835, 16.098], [-5.305, -1.349, 16.092], [-10.935, 3.168, 16.086], [-14.434, -1.938, 16.145], [-13.575, 5.384, 16.116], [-17.354, 0.376, 16.105], [-20.012, 2.521, 16.074], [-2.944, 8.033, 14.764], [-3.87, 0.653, 14.717], [-6.612, 2.902, 14.751], [-10.28, -2.209, 14.727], [-9.427, 5.145, 14.776], [-13.022, 0.143, 14.885], [-18.593, 4.576, 14.762], [-15.916, 2.375, 14.728], [-19.511, -2.771, 14.776], [-22.312, -0.558, 14.707], [-21.824, 3.144, 14.14], [-0.637, 2.165, 14.128], [-3.406, 4.365, 14.114], [-7.088, -0.785, 14.128], [-6.168, 6.597, 14.145], [-9.83, 1.526, 14.202], [-13.525, -3.542, 14.175], [-12.674, 3.758, 14.123], [-16.253, -1.25, 14.216], [-19.094, 0.905, 14.107], [-1.529, 6.975, 11.104], [-2.45, -0.364, 11.104], [-5.213, 1.87, 11.104], [-10.74, 6.337, 11.104], [-7.977, 4.104, 11.104], [-11.661, -1.002, 11.104], [-17.188, 3.465, 11.104], [-14.424, 1.232, 11.104], [-18.109, -3.874, 11.104], [-20.872, -1.64, 11.104], [-21.351, -5.334, 10.496], [-2.007, 3.281, 10.496], [-4.771, 5.515, 10.496], [-8.455, 0.409, 10.496], [-7.534, 7.748, 10.496], [-11.218, 2.643, 10.496], [-14.903, -2.462, 10.496], [-13.982, 4.876, 10.496], [-17.666, -0.229, 10.496], [-20.43, 2.005, 10.496], [-2.534, 8.614, 9.151], [-3.455, 1.276, 9.151], [-6.218, 3.509, 9.151], [-9.902, -1.596, 9.151], [-8.981, 5.743, 9.151], [-12.666, 0.637, 9.151], [-16.35, -4.468, 9.151], [-15.429, 2.871, 9.151], [-19.114, -2.234, 9.151], [-21.877, -0.001, 9.151], [-2.478, 5.661, 8.947], [-5.241, 7.894, 8.947], [-6.162, 0.556, 8.947], [-11.689, 5.023, 8.947], [-8.925, 2.789, 8.947], [-12.61, -2.316, 8.947], [-18.136, 2.151, 8.947], [-15.373, -0.083, 8.947], [-19.058, -5.188, 8.947], [-21.821, -2.954, 8.947], [-22.346, 2.381, 7.568], [-1.16, 1.423, 7.568], [-3.924, 3.657, 7.568], [-7.608, -1.448, 7.568], [-6.687, 5.89, 7.568], [-10.372, 0.785, 7.568], [-15.898, 5.252, 7.568], [-13.135, 3.019, 7.568], [-16.819, -2.087, 7.568], [-19.583, 0.147, 7.568], [-3.488, 7.293, 7.0], [-4.409, -0.046, 7.0], [-7.172, 2.187, 7.0], [-10.856, -2.918, 7.0], [-9.935, 4.421, 7.0], [-13.62, -0.684, 7.0], [-19.146, 3.783, 7.0], [-16.383, 1.549, 7.0], [-20.068, -3.556, 7.0], [-22.831, -1.322, 7.0]]}, "structure_after_dft": {"cell_A": [[-1.842, 9.572, 0.0], [-22.107, -6.382, 0.0], [0.0, 0.0, 31.306]], "symbols": ["Pt", "Se", "Se", "Pt", "Se", "Se", "Pt", "Se", "Se", "Pt", "Se", "Se", "Pt", "Se", "Se", "Pt", "Se", "Se", "Pt", "Se", "Se", "Pt", "Se", "Se", "Pt", "Se", "Se", "Pt", "Se", "Se", "Pt", "Se", "Se", "Pt", "Se", "Se", "Pt", "Se", "Se", "Pt", "Se", "Se", "Pt", "Se", "Se", "Pt", "Se", "Se", "Pt", "Se", "Se", "Pt", "Se", "Se", "Pt", "Se", "Se", "Te", "Te", "Te", "Te", "Te", "Te", "Te", "Te", "Te", "Te", "Te", "Te", "Te", "Te", "Te", "Te", "Te", "Te", "Te", "Te", "Mo", "Mo", "Mo", "Mo", "Mo", "Mo", "Mo", "Mo", "Mo", "Mo", "Mo", "Mo", "Mo", "Mo", "Mo", "Mo", "Mo", "Mo", "Mo", "Mo", "Te", "Te", "Te", "Te", "Te", "Te", "Te", "Te", "Te", "Te", "Te", "Te", "Te", "Te", "Te", "Te", "Te", "Te", "Te", "Te", "Te", "Te", "Te", "Te", "Te", "Te", "Te", "Te", "Te", "Te", "Te", "Te", "Te", "Te", "Te", "Te", "Te", "Te", "Te", "Te", "Mo", "Mo", "Mo", "Mo", "Mo", "Mo", "Mo", "Mo", "Mo", "Mo", "Mo", "Mo", "Mo", "Mo", "Mo", "Mo", "Mo", "Mo", "Mo", "Mo", "Te", "Te", "Te", "Te", "Te", "Te", "Te", "Te", "Te", "Te", "Te", "Te", "Te", "Te", "Te", "Te", "Te", "Te", "Te", "Te"], "positions_A": [[-37.404, -2.094, 22.983], [-37.427, 0.027, 24.326], [-35.564, -1.005, 21.678], [-39.246, 1.094, 22.955], [-39.282, 3.222, 24.281], [-37.395, 2.17, 21.658], [-33.728, -2.07, 23.002], [-33.697, 0.069, 24.312], [-31.93, -1.022, 21.605], [-35.575, 1.11, 23.013], [-35.565, 3.246, 24.332], [-33.779, 2.173, 21.657], [-37.412, 4.296, 22.996], [-37.412, 6.422, 24.333], [-35.583, 5.382, 21.697], [-30.055, -2.073, 22.894], [-30.014, 0.069, 24.196], [-28.263, -1.01, 21.513], [-31.89, 1.119, 22.915], [-31.851, 3.243, 24.245], [-30.088, 2.194, 21.532], [-33.73, 4.306, 22.972], [-33.696, 6.441, 24.289], [-31.93, 5.363, 21.577], [-28.21, 1.124, 22.808], [-28.164, 3.258, 24.123], [-26.382, 2.166, 21.425], [-30.052, 4.312, 22.858], [-30.014, 6.449, 24.17], [-28.259, 5.359, 21.457], [-24.52, 1.103, 22.741], [-24.526, 3.235, 24.056], [-22.647, 2.148, 21.441], [-26.363, 4.304, 22.734], [-26.352, 6.429, 24.06], [-24.503, 5.359, 21.404], [-28.212, 7.496, 22.77], [-28.187, 9.624, 24.091], [-26.375, 8.545, 21.411], [-20.826, 1.092, 22.793], [-20.87, 3.214, 24.128], [-18.948, 2.165, 21.523], [-22.672, 4.289, 22.75], [-22.699, 6.41, 24.082], [-20.787, 5.358, 21.478], [-24.516, 7.484, 22.732], [-24.534, 9.598, 24.077], [-22.638, 8.547, 21.444], [-17.142, 1.098, 22.903], [-17.181, 3.213, 24.248], [-15.273, 2.171, 21.63], [-18.988, 4.283, 22.87], [-19.031, 6.404, 24.208], [-17.101, 5.344, 21.63], [-20.824, 7.477, 22.819], [-20.862, 9.594, 24.166], [-18.925, 8.546, 21.581], [0.23, 0.19, 18.148], [-2.526, 2.414, 18.14], [-5.259, 4.626, 18.141], [-8.947, -0.439, 18.157], [-8.04, 6.854, 18.157], [-11.742, 1.759, 18.148], [-15.431, -3.285, 18.16], [-14.51, 4.022, 18.18], [-18.224, -1.089, 18.15], [-20.955, 1.15, 18.153], [-2.056, 6.132, 17.551], [-4.823, 8.348, 17.551], [-5.737, 1.013, 17.567], [-11.276, 5.484, 17.598], [-8.504, 3.242, 17.57], [-12.188, -1.847, 17.589], [-17.728, 2.634, 17.587], [-14.968, 0.392, 17.596], [-18.641, -4.715, 17.564], [-21.411, -2.48, 17.566], [-22.731, 1.784, 16.212], [-1.542, 0.814, 16.206], [-4.3, 3.037, 16.197], [-7.989, -2.064, 16.234], [-7.05, 5.26, 16.216], [-10.744, 0.169, 16.221], [-16.287, 4.663, 16.241], [-13.533, 2.422, 16.236], [-17.21, -2.676, 16.219], [-19.98, -0.446, 16.208], [-20.953, -4.833, 16.001], [-1.605, 3.771, 15.992], [-4.364, 5.997, 15.99], [-8.043, 0.89, 15.998], [-5.292, -1.349, 16.004], [-10.827, 3.137, 16.018], [-14.506, -1.952, 16.014], [-13.582, 5.369, 16.025], [-17.276, 0.279, 16.017], [-20.029, 2.506, 16.005], [-2.934, 8.036, 14.669], [-3.86, 0.68, 14.676], [-6.619, 2.92, 14.669], [-10.302, -2.181, 14.698], [-9.384, 5.157, 14.7], [-13.066, 0.075, 14.699], [-18.591, 4.544, 14.692], [-15.838, 2.31, 14.701], [-19.518, -2.801, 14.679], [-22.283, -0.57, 14.673], [-21.809, 3.138, 14.062], [-0.626, 2.169, 14.055], [-3.387, 4.398, 14.047], [-7.082, -0.725, 14.066], [-6.158, 6.624, 14.059], [-9.842, 1.536, 14.075], [-13.523, -3.564, 14.085], [-12.611, 3.767, 14.082], [-16.287, -1.318, 14.075], [-19.047, 0.91, 14.065], [-1.529, 6.975, 11.147], [-2.45, -0.364, 11.147], [-5.213, 1.87, 11.147], [-10.74, 6.337, 11.147], [-7.977, 4.104, 11.147], [-11.661, -1.002, 11.147], [-17.188, 3.465, 11.147], [-14.424, 1.232, 11.147], [-18.109, -3.874, 11.147], [-20.872, -1.64, 11.147], [-21.351, -5.334, 10.531], [-2.007, 3.281, 10.531], [-4.771, 5.515, 10.531], [-8.455, 0.409, 10.531], [-7.534, 7.748, 10.531], [-11.218, 2.643, 10.531], [-14.903, -2.462, 10.531], [-13.982, 4.876, 10.531], [-17.666, -0.229, 10.531], [-20.43, 2.005, 10.531], [-2.534, 8.614, 9.208], [-3.455, 1.276, 9.208], [-6.218, 3.509, 9.208], [-9.902, -1.596, 9.208], [-8.981, 5.743, 9.208], [-12.666, 0.637, 9.208], [-16.35, -4.468, 9.208], [-15.429, 2.871, 9.208], [-19.114, -2.234, 9.208], [-21.877, -0.001, 9.208], [-2.478, 5.661, 8.992], [-5.241, 7.894, 8.992], [-6.162, 0.556, 8.992], [-11.689, 5.023, 8.992], [-8.925, 2.789, 8.992], [-12.61, -2.316, 8.992], [-18.136, 2.151, 8.992], [-15.373, -0.083, 8.992], [-19.058, -5.188, 8.992], [-21.821, -2.954, 8.992], [-22.346, 2.381, 7.641], [-1.16, 1.423, 7.641], [-3.924, 3.657, 7.641], [-7.608, -1.448, 7.641], [-6.687, 5.89, 7.641], [-10.372, 0.785, 7.641], [-15.898, 5.252, 7.641], [-13.135, 3.019, 7.641], [-16.819, -2.087, 7.641], [-19.583, 0.147, 7.641], [-3.488, 7.293, 7.055], [-4.409, -0.046, 7.055], [-7.172, 2.187, 7.055], [-10.856, -2.918, 7.055], [-9.935, 4.421, 7.055], [-13.62, -0.684, 7.055], [-19.146, 3.783, 7.055], [-16.383, 1.549, 7.055], [-20.068, -3.556, 7.055], [-22.831, -1.322, 7.055]]}}], "run_times": ["starting structure from the learned potential PET-MAD (177 atoms): 97 s on 16 vCPUs (AMD EPYC).", "r²SCAN+rVV10 relaxation in our DFT code (177 atoms): 5,851 s on 60 vCPUs (AMD EPYC).", "r²SCAN+rVV10 single point in our DFT code (177 atoms): 289 s on 60 vCPUs (AMD EPYC).", "r²SCAN+rVV10 single points on the whole and its two parts in our DFT code (177 atoms): 420 s on 60 vCPUs (AMD EPYC)."]}